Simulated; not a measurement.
{"formula": "SrLa8Ir4", "space_group": "C2/m", "property": "plasma frequency and Fermi velocity", "method": {"name": "r²SCAN", "program": "The DFT code and BoltzTraP2 26.3.1", "known_error": "In our tests on 28 metals, its plasma frequencies missed the measured ones by 13% in the median and were mostly too high, most of all in the magnets Fe and FeSn, at 1.7 and 2.6 times the measured."}, "notes": ["BoltzTraP2 interpolated the bands from 2503 irreducible k-points. The sums over the Fermi surface are at 300 K, without spin–orbit coupling. The plasma frequency is Drude's, unscreened. All electrons are taken to have one mean free path λ, which isn't calculated. Correlations that make electrons heavier are left out."], "values": {"plasma_frequency_eV": 1.86, "rms_fermi_velocity_1e5_m_per_s": 2.4, "resistivity_times_mean_free_path_1e-16_ohm_m2": 37.3, "lowest_plasma_frequency_eV": 1.54, "highest_plasma_frequency_eV": 2.07, "resistivity_times_mean_free_path_along_best_axis_1e-16_ohm_m2": 32.3, "resistivity_times_mean_free_path_along_worst_axis_1e-16_ohm_m2": 48.8}, "structure": {"cell": {"a": 20.738, "b": 4.298, "c": 14.174, "beta": 132.36}, "sites": [["Sr", "2a", 0, 0, 0], ["La", "4i", 0.0428, 0, 0.7312], ["La", "4i", 0.2882, 0, 0.9316], ["La", "4i", 0.3356, 0, 0.6491], ["La", "4i", 0.3591, 0, 0.4039], ["Ir", "4i", 0.146, 0, 0.4664], ["Ir", "4i", 0.3364, 0, 0.1786]], "relaxed_in": "r²SCAN", "starting_structure": "a calculated one from the Alexandria database"}, "ground_state": {"method": "r²SCAN", "program": "dft", "energy_above_hull_meV_per_atom": 5, "magnetic_order": "none"}, "notes_on_the_results": {"notes": ["The plasma frequency is 2.07 eV at 16° from c, 1.94 along b and 1.54 at 16° from the normal to the bc plane, with a root mean square of 1.86. On their own k-mesh, these sums have 0.83 states per eV and atom at the Fermi level.", "The resistivity times λ is 32.3 × 10⁻¹⁶ Ω m² at 14° from c, 34.5 along b and 48.8 at 14° from the normal to the bc plane, with a harmonic mean of 37.3."]}, "run_times": {"this_property": ["r²SCAN single point with band energies, 11 runs (13 atoms, 96 k-points): from 28 s (bands at 56 k-points) to 1.7 min (bands at 835 k-points) on 16 vCPUs (AMD EPYC), summing to 11 min.", "BoltzTraP2, band interpolation and Boltzmann transport, 5 runs (13 atoms, 10 bands): from 3 s (56 irreducible k-points) to 33 s (2,503 irreducible k-points) on 4 vCPUs (AMD EPYC), summing to 47 s.", "Together these used 3.0 vCPU-hours."]}}